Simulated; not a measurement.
{"formula": "NiAl", "space_group": "Pm-3m", "property": "relaxed structure and ground state", "method": {"name": "PBE0", "program": "dft", "in_general": "The crystal is relaxed with density functional theory in a plane-wave PAW code, using PBE0, a hybrid functional with a quarter of exact exchange, with spin. DFT starts from a learned potential's guess (PET-MAD or PET-OMat) where that lies near the starting structure, and from the starting structure too where the guess goes far. A few collinear magnetic orders are tried wherever a moment survives, and the relaxation keeps the starting symmetry unless such an order lowers it. All this is at 0 K, for perfectly ordered crystals, without zero-point energy, spin–orbit coupling, a Hubbard U or long-range dispersion forces. Here r²SCAN relaxes each crystal first and searches its magnetic orders. PBE0 then relaxes it again on a coarser k-mesh, and its energy is corrected to the usual mesh by the change that r²SCAN shows between the two. In HSE06, where we tested it, that leaves an error of about 2 meV per atom in an insulator, and up to 20 in a metal. Where both functionals give a crystal no moments and a gap of over 0.15 eV, and r²SCAN shows that the coarser mesh displaces its structure, that is corrected in the same way.", "caveats": ["Elemental Ni's magnetic order and energy are in doubt, since its d orbitals have several states. In our tests in HSE06, a ferromagnet of lower symmetry lay 0.05 eV per atom below the cubic one that was compared."]}, "notes": ["PBE0 began from r²SCAN's result, and ran on a coarser k-mesh. Its energy is corrected to the usual mesh by the change that r²SCAN shows between the two, which in a metal leaves it uncertain by 5 to 20 meV per atom.", "Elemental Ni's magnetic order and energy are in doubt, since its d orbitals have several states. In our tests in HSE06, a ferromagnet of lower symmetry lay 0.05 eV per atom below the cubic one that was compared."], "structure": {"cell": {"a": 2.866}, "sites": [["Ni", "1a", 0, 0, 0], ["Al", "1b", 0.5, 0.5, 0.5]], "relaxed_in": "PBE0", "starting_structure": "a measured one from the Crystallography Open Database", "before_relaxation": {"space_group": "Pm-3m", "cell": {"a": 2.881}, "sites": [["Ni", "1a", 0, 0, 0], ["Al", "1b", 0.5, 0.5, 0.5]]}}, "values": {"volume_Å3_per_atom": 11.76, "density_g_per_cm3": 6.05, "formation_energy_eV_per_atom": -0.733, "band_gap_eV": 0.0, "magnetic_order": "none"}, "measured": ["Measured at an unlisted temperature: a = 2.881 Å (Wyckoff, Crystal Structures, volume 1, 1963; COD 9008802). The relaxed volume is 1.6% smaller."], "notes_on_the_results": {"notes": ["Relaxed NiAl: space group Pm-3m, 2 atoms in the primitive cell, 11.76 Å³ per atom, 6.05 g/cm³", "Neighbours: Ni has 8 Al at 2.48 Å and 6 Ni at 2.87 Å. Al has 8 Ni at 2.48 Å and 6 Al at 2.87 Å.", "Formation energy: −0.733 eV per atom, from fcc Ni (space group Fm-3m, antiferromagnetic in the lowest state that our search found in PBE0, unlike the real metal) and fcc Al (space group Fm-3m).", "Magnetism: no moments. No lower state with moments came from a search in r²SCAN, or from a start with high spins in PBE0.", "r²SCAN had relaxed the crystal to 11.74 Å³ per atom.", "Band gap (PBE0): none, so it is a metal."]}, "run_times": {"this_calculation": ["r²SCAN single point, 6 runs (2 atoms): from 1 s (2,048 k-points) to 15 s (2,916 k-points, spin-polarised, light settings) on 4 vCPUs, summing to 40 s.", "r²SCAN relaxation, 2 runs (2 atoms, 4 steps): 21 s (3,456 k-points) and 37 s (9,826 k-points) on 4 vCPUs (Intel Xeon).", "PBE0 single point, 3 runs (2 atoms, 2,048 k-points): from 31 s to 2.0 min (spin-polarised) on 16 vCPUs (Intel Xeon), summing to 3.8 min.", "PBE0 relaxation (2 atoms, 2,048 k-points, 4 steps): 3.6 min on 16 vCPUs (Intel Xeon).", "Together these used 2.1 vCPU-hours."]}}